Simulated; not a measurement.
{"material": "amorphous SiO₂/largely crystalline HfO₂ with an oxide layer of 75% Ti and 25% C", "family": "dipole layers between amorphous silica and largely crystalline hafnia", "design": {"dopant": "Ti", "codopant": "C", "share": 25}, "added_cations_1e14_per_cm2": {"C": 1.81, "Ti": 5.44}, "method": "Learned potentials made this structure. NEP89 quenched the two films, and PET-MAD relaxed them, and then, with every mass set to 25 u, melted the middle of the stack at 5000 K, held it at 3200 K for 4.5 ps, cooled it to 1400 K in 9 ps and then to 100 K, and relaxed it. r²SCAN at 500 eV (PAW, Γ point, dipole correction) then relaxed it for up to 12 steps, towards 0.12 eV/Å. Atoms tagged 0 stayed where the potentials put them, and those tagged 2 moved as one body. The undoped stacks' and crystalline oxides' values were calculated beforehand in the DFT code, with the same PAW files. A threshold shift is the vacuum step of a blank, which is the same stack with a layer of HfO₂, less this stack's. In trials with C alone, no chain of bonds joined the silica to the hafnia in 12 of 16 cells. The shift of such a cell is that of two separate faces with the oxide between them, and not of a bonded gate stack. About half of the carbon was free CO₂.", "check_against_measurements": "This method missed its check: for six elements, differences between mean shifts were 0.32 V off, where 0.25 was allowed and predicting no change gives 0.44. That supports a large change's direction, and not its size. The other quantities are unchecked. No measured shift was compared for C. Measured with Ti alone, in other stacks: about +0.25 V for 1 nm of its oxide (Maeng et al., Applied Physics Letters 96, 082905, 2010).", "limits": "There is no silicon channel, gate metal or fixed charge, and the layer was put at the interface by hand. The potentials have no explicit long-range electrostatics. PET-MAD's energies favour large dipoles more than r²SCAN's do, so it probably exaggerates differences between layers. The slab's free faces can set its gap. The melt's height is fixed by an assumed volume for each oxide, which the added thickness mostly repeats.", "note": "This is one small glass. Its step scatters from glass to glass by 0.6 to 1.2 V, depending on the layer, so only the mean of many is a prediction. A state's shares are as the DFT code divides it among the atoms, and another division would give other shares.", "zero_of_the_shifts": "The blank only adds HfO₂ to HfO₂, which should shift nothing, yet its vacuum step lies 0.26 ± 0.05 V from that of the stack with no layer, for an unknown cause. So the zero of these shifts is unsure by about that much, and those from the blank were mostly more negative than the measured ones. This layer's mean shift is negative from the blank and positive from the stack with no layer, so the calculation doesn't show which way it moves a threshold.", "threshold_shift_of_all_cells_V": {"mean": -0.143, "standard_error": 0.059, "cells": 124, "mean_from_the_stack_with_no_layer": 0.131}, "r2SCAN": {"vacuum_step_hafnia_less_silica_eV": -0.652, "slab_gap_eV": 2.847, "highest_filled_state_shares": {"O": 0.95, "Si": 0.0, "Hf": 0.05, "C": 0.0, "Ti": 0.0}, "lowest_empty_state_shares": {"O": 0.18, "Si": 0.0, "Hf": 0.03, "C": 0.0, "Ti": 0.79}, "threshold_shift_V": -0.744, "largest_force_left_eV_per_angstrom": 0.062, "dopants": {"C": {"effective_coordination_number": 2.5, "oxygen_bond_angstrom": 1.222, "share_of_its_oxygens_on_Si": 0.0, "share_of_its_oxygens_on_Hf": 0.4}, "Ti": {"effective_coordination_number": 4.1, "oxygen_bond_angstrom": 1.87, "share_of_its_oxygens_on_Si": 0.33, "share_of_its_oxygens_on_Hf": 0.67}}, "Si_O_Si_bridges": 42, "oxygens_on_one_Si": 12, "O_O_bonds": 0}, "structure_from_the_learned_potentials": {"cell_angstrom": [10.5, 10.5, 29.0], "elements": "O O Si O Si O O O O O Si Si O O O O O O O Si O O Si O O O O O Si O O O O Si O Si O Si O O Si O O O Si O O O Si O Si Si Si Si Si O O O O O O O O O Si Si Si Si O Si O Si O O O Hf O O O O O O O Hf Hf O O O O O Hf Hf O O O O O O Hf Hf O O Hf O Hf O O Hf Hf O Hf Hf O O Hf O Hf O O Hf O O O O O O Hf O Hf O O Hf O O O Hf O Hf Hf O O Hf Hf O O O C Ti Ti Ti O O O Ti Ti O Ti O O O O O O O O O O C", "tags": "111011001000011111000100110010101011101010011011010000000011000001111111212212121112222111212211112111111221122112221222212122221122111211222112111111111111111111111111", "positions_angstrom": [[2.321, 1.958, 10.053], [10.242, 4.675, 9.454], [1.406, 0.822, 9.242], [2.556, 7.418, 8.622], [4.212, 6.947, 15.324], [8.206, 1.426, 13.547], [2.048, 0.667, 7.795], [3.734, 3.728, 5.861], [1.375, 9.717, 9.71], [0.396, 8.59, 7.577], [4.088, 7.032, 8.272], [5.14, 9.681, 6.743], [4.251, 5.845, 7.184], [4.986, 5.564, 14.939], [5.051, 9.636, 12.552], [0.464, 5.151, 11.962], [0.399, 7.198, 9.963], [1.721, 4.834, 14.286], [7.866, 5.01, 7.472], [4.957, 4.532, 6.546], [5.914, 10.472, 7.944], [8.282, 10.479, 9.139], [1.022, 4.642, 8.435], [4.654, 8.32, 7.482], [6.392, 1.179, 11.644], [6.314, 9.252, 10.227], [7.579, 8.41, 7.773], [7.849, 2.363, 8.212], [1.327, 4.107, 12.889], [9.134, 9.117, 5.701], [3.852, 7.984, 14.129], [1.551, 3.405, 7.523], [6.894, 4.438, 9.783], [1.189, 8.236, 8.926], [7.743, 9.607, 12.388], [10.256, 5.829, 10.647], [5.901, 5.7, 11.787], [7.139, 3.821, 8.292], [4.485, 3.81, 10.314], [9.204, 5.132, 5.329], [2.901, 3.478, 10.435], [6.347, 9.361, 5.667], [3.873, 10.435, 6.07], [2.251, 4.676, 9.509], [6.339, 10.021, 11.672], [7.524, 7.031, 5.586], [7.56, 3.612, 12.653], [10.405, 1.447, 9.069], [2.306, 0.413, 6.211], [2.615, 10.32, 13.438], [7.704, 5.474, 5.924], [7.001, 9.549, 8.767], [0.225, 5.644, 5.717], [2.143, 3.384, 5.981], [7.676, 8.526, 6.148], [5.615, 3.677, 7.763], [6.231, 4.824, 5.517], [2.024, 1.841, 5.478], [4.903, 6.422, 9.538], [2.956, 6.448, 16.226], [0.423, 7.21, 5.261], [0.58, 5.734, 7.311], [1.295, 9.807, 5.546], [1.266, 4.502, 5.152], [0.193, 8.676, 5.986], [5.484, 5.102, 10.334], [7.658, 2.115, 12.081], [8.8, 1.493, 9.286], [8.753, 6.125, 11.16], [8.472, 10.221, 13.699], [2.395, 0.772, 18.152], [4.007, 9.596, 13.801], [9.169, 6.834, 22.013], [2.168, 1.164, 15.786], [7.419, 9.587, 23.786], [5.672, 8.298, 23.407], [4.172, 0.47, 20.23], [2.174, 4.314, 21.823], [5.788, 7.48, 19.264], [3.923, 1.904, 23.845], [3.825, 3.178, 19.588], [7.253, 4.133, 15.859], [8.545, 2.792, 17.932], [9.176, 3.056, 23.411], [0.421, 0.47, 22.312], [5.677, 4.306, 21.826], [0.425, 1.904, 23.84], [7.533, 7.284, 16.616], [9.656, 4.118, 15.132], [1.449, 3.586, 16.826], [9.17, 8.299, 23.405], [9.0, 4.124, 19.68], [3.917, 9.588, 23.781], [7.421, 7.147, 23.833], [0.47, 3.044, 19.223], [7.488, 3.048, 20.335], [3.668, 5.744, 20.17], [10.119, 1.621, 15.626], [7.421, 5.715, 22.307], [2.251, 9.906, 19.631], [7.338, 9.213, 18.286], [1.108, 9.023, 15.646], [9.093, 9.947, 19.515], [0.423, 0.102, 20.256], [7.635, 6.984, 18.674], [3.918, 7.149, 23.833], [3.921, 4.344, 23.778], [0.699, 1.755, 17.509], [5.582, 9.538, 19.547], [0.417, 9.59, 23.777], [3.92, 5.717, 22.307], [8.626, 5.75, 15.859], [7.671, 5.667, 20.21], [7.425, 1.902, 23.848], [3.922, 0.47, 22.319], [0.423, 4.345, 23.774], [3.974, 6.689, 18.47], [5.675, 9.557, 21.828], [2.172, 6.837, 22.009], [5.676, 3.052, 23.413], [2.174, 1.584, 22.024], [5.145, 10.396, 17.66], [5.671, 6.831, 22.016], [8.873, 5.42, 18.028], [2.169, 9.56, 21.823], [9.174, 4.309, 21.823], [2.174, 3.056, 23.409], [5.674, 1.581, 22.031], [6.443, 9.219, 16.452], [9.332, 7.915, 19.218], [9.172, 1.585, 22.027], [7.423, 0.468, 22.32], [7.272, 0.271, 20.21], [5.212, 5.2, 17.684], [4.982, 7.813, 16.479], [2.17, 8.301, 23.402], [0.667, 7.508, 13.95], [2.152, 4.22, 19.702], [0.42, 5.719, 22.301], [7.426, 4.343, 23.781], [9.165, 9.56, 21.826], [5.631, 2.558, 20.107], [1.057, 0.912, 14.119], [0.422, 7.149, 23.829], [7.473, 1.579, 16.441], [0.715, 2.611, 13.179], [7.463, 2.219, 17.56], [1.496, 5.174, 16.083], [3.861, 0.972, 16.554], [5.438, 4.279, 16.193], [2.007, 5.679, 18.265], [1.278, 8.259, 18.779], [9.819, 0.388, 17.992], [8.694, 2.646, 15.19], [7.602, 5.474, 12.416], [8.042, 6.202, 13.975], [0.364, 6.776, 18.564], [2.634, 3.761, 11.995], [4.66, 10.301, 15.163], [0.291, 5.579, 20.113], [8.654, 2.054, 10.814], [7.708, 9.691, 14.998], [6.348, 2.315, 18.186], [10.064, 10.153, 13.631], [3.71, 8.598, 19.228], [0.095, 6.375, 16.54], [4.506, 2.607, 16.225], [0.884, 8.261, 14.795]]}, "structure_after_r2SCAN": {"cell_angstrom": [10.5, 10.5, 29.0], "elements": "O O Si O Si O O O O O Si Si O O O O O O O Si O O Si O O O O O Si O O O O Si O Si O Si O O Si O O O Si O O O Si O Si Si Si Si Si O O O O O O O O O Si Si Si Si O Si O Si O O O Hf O O O O O O O Hf Hf O O O O O Hf Hf O O O O O O Hf Hf O O Hf O Hf O O Hf Hf O Hf Hf O O Hf O Hf O O Hf O O O O O O Hf O Hf O O Hf O O O Hf O Hf Hf O O Hf Hf O O O C Ti Ti Ti O O O Ti Ti O Ti O O O O O O O O O O C", "tags": "111011001000011111000100110010101011101010011011010000000011000001111111212212121112222111212211112111111221122112221222212122221122111211222112111111111111111111111111", "positions_angstrom": [[2.293, 1.942, 10.038], [10.212, 4.647, 9.404], [1.389, 0.806, 9.234], [2.556, 7.418, 8.622], [3.895, 6.886, 15.066], [8.032, 1.317, 13.418], [2.048, 0.667, 7.795], [3.734, 3.728, 5.861], [1.366, 9.711, 9.71], [0.396, 8.59, 7.577], [4.088, 7.032, 8.272], [5.14, 9.681, 6.743], [4.251, 5.845, 7.184], [4.646, 5.502, 14.652], [4.828, 9.61, 12.352], [0.357, 5.127, 11.88], [0.382, 7.187, 9.926], [1.547, 4.746, 14.192], [7.866, 5.01, 7.472], [4.957, 4.532, 6.546], [5.914, 10.472, 7.944], [8.268, 10.467, 9.165], [1.022, 4.642, 8.435], [4.654, 8.32, 7.482], [6.276, 1.136, 11.493], [6.218, 9.187, 10.14], [7.579, 8.41, 7.773], [7.849, 2.363, 8.212], [1.193, 4.055, 12.783], [9.134, 9.117, 5.701], [3.538, 7.932, 13.871], [1.551, 3.405, 7.523], [6.862, 4.416, 9.79], [1.189, 8.236, 8.926], [7.536, 9.511, 12.292], [10.189, 5.832, 10.569], [5.811, 5.653, 11.77], [7.139, 3.821, 8.292], [4.45, 3.765, 10.298], [9.204, 5.132, 5.329], [2.865, 3.455, 10.422], [6.347, 9.361, 5.667], [3.873, 10.435, 6.07], [2.235, 4.678, 9.514], [6.169, 9.979, 11.561], [7.524, 7.031, 5.586], [7.459, 3.539, 12.608], [10.388, 1.428, 9.051], [2.306, 0.413, 6.211], [2.369, 10.281, 13.159], [7.704, 5.474, 5.924], [7.001, 9.549, 8.767], [0.225, 5.644, 5.717], [2.143, 3.384, 5.981], [7.676, 8.526, 6.148], [5.615, 3.677, 7.763], [6.231, 4.824, 5.517], [2.024, 1.841, 5.478], [4.887, 6.4, 9.529], [2.66, 6.418, 16.02], [0.423, 7.21, 5.261], [0.58, 5.734, 7.311], [1.295, 9.807, 5.546], [1.266, 4.502, 5.152], [0.193, 8.676, 5.986], [5.427, 5.066, 10.311], [7.532, 2.057, 11.991], [8.788, 1.482, 9.274], [8.673, 6.14, 11.006], [8.29, 10.126, 13.581], [2.044, 0.656, 17.891], [3.739, 9.54, 13.56], [8.8, 6.7, 21.714], [1.914, 1.081, 15.533], [7.05, 9.453, 23.487], [5.303, 8.164, 23.108], [3.791, 0.333, 19.945], [1.805, 4.181, 21.524], [5.421, 7.366, 19.01], [3.554, 1.77, 23.546], [3.494, 3.053, 19.284], [6.968, 4.119, 15.573], [8.207, 2.743, 17.575], [8.807, 2.922, 23.112], [0.052, 0.337, 22.013], [5.308, 4.172, 21.527], [0.056, 1.771, 23.541], [7.216, 7.205, 16.365], [9.446, 4.081, 14.99], [1.186, 3.47, 16.699], [8.801, 8.165, 23.106], [8.656, 4.009, 19.391], [3.548, 9.455, 23.482], [7.052, 7.013, 23.534], [0.089, 2.907, 18.994], [7.143, 2.935, 20.022], [3.296, 5.624, 19.867], [9.863, 1.562, 15.397], [7.052, 5.582, 22.008], [1.895, 9.791, 19.359], [6.974, 9.09, 18.058], [0.964, 8.92, 15.413], [8.715, 9.854, 19.232], [0.061, -0.007, 19.954], [7.271, 6.883, 18.418], [3.549, 7.015, 23.534], [3.552, 4.21, 23.479], [0.363, 1.642, 17.299], [5.208, 9.413, 19.279], [0.048, 9.456, 23.478], [3.551, 5.584, 22.008], [8.364, 5.708, 15.654], [7.308, 5.546, 19.915], [7.056, 1.768, 23.548], [3.553, 0.337, 22.02], [0.054, 4.211, 23.475], [3.626, 6.592, 18.18], [5.306, 9.423, 21.529], [1.803, 6.703, 21.71], [5.307, 2.919, 23.114], [1.805, 1.451, 21.725], [4.831, 10.332, 17.405], [5.302, 6.697, 21.717], [8.556, 5.346, 17.768], [1.8, 9.427, 21.524], [8.804, 4.176, 21.524], [1.805, 2.922, 23.11], [5.305, 1.448, 21.732], [6.142, 9.142, 16.203], [8.967, 7.823, 18.957], [8.803, 1.451, 21.728], [7.054, 0.334, 22.021], [6.874, 0.211, 19.911], [4.898, 5.122, 17.38], [4.7, 7.75, 16.192], [1.801, 8.167, 23.103], [0.432, 7.412, 13.73], [1.818, 4.091, 19.395], [0.051, 5.586, 22.002], [7.057, 4.209, 23.482], [8.796, 9.426, 21.527], [5.305, 2.406, 19.804], [0.828, 0.853, 13.893], [0.053, 7.015, 23.53], [7.131, 1.52, 16.112], [0.524, 2.572, 12.972], [7.115, 2.154, 17.228], [1.211, 5.085, 15.963], [3.588, 0.913, 16.309], [5.141, 4.215, 15.888], [1.665, 5.584, 17.987], [0.918, 8.146, 18.55], [9.433, 0.283, 17.707], [8.451, 2.624, 14.999], [7.545, 5.413, 12.25], [7.929, 6.212, 13.758], [-0.007, 6.686, 18.321], [2.56, 3.734, 11.971], [4.395, 10.237, 14.917], [-0.056, 5.456, 19.828], [8.603, 2.04, 10.788], [7.534, 9.604, 14.877], [6.01, 2.255, 17.857], [9.874, 10.039, 13.461], [3.352, 8.51, 18.857], [-0.19, 6.335, 16.326], [4.206, 2.552, 15.922], [0.689, 8.161, 14.57]]}, "run_times": ["melt and quench of 2 cells with the learned potential PET-MAD, 64 runs (168 atoms): 2,254 to 6,858 s each on 4 vCPUs (AMD EPYC, Intel Xeon).", "r²SCAN relaxation, 124 runs (168 atoms): 97 to 1,110 s each on 16 vCPUs (AMD EPYC, Intel Xeon).", "HSE06 single point, 4 runs (168 atoms): 434 to 783 s each on 16 vCPUs (AMD EPYC, Intel Xeon)."]}